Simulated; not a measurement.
{"title": "Selective deposition: binding and first reactions of SiMe₂Cl₂ [dichlorodimethylsilane] on bare Cu(111)", "notation": "A star marks what is bound to the surface. Me is methyl.", "series": [{"series": "Selective deposition: SiMe₂Cl₂ [dichlorodimethylsilane] on each surface", "what_changes": "the surface"}, {"series": "Selective deposition: each inhibitor on bare Cu(111)", "what_changes": "the inhibitor"}], "method": {"slab": "The slab was cut from the bulk crystal, with 4 atomic layers. The lowest 2 are held at the bulk's places. For this record DFT relaxed all but the 32 held atoms of the slab's 64 (Cu₆₄), in a periodic cell of 10.07 by 10.07 Å at 120° (0.88 nm²) that is 25 Å high.", "dft": "Plane-wave PAW DFT, with a cutoff of 510 eV (around which the plane waves fade out), a 4×4 mesh of k-points shifted from Γ by 0.5 and 0.5 of a step, Gaussian smearing of 0.2 eV and a dipole correction. Each gas is one molecule in a box, at the same cutoff. Structures were converged on r²SCAN+rVV10's own forces, to 0.03 eV/Å unless a doubt says otherwise, by our optimiser, in which a learned potential only chooses the next point. Each energy is then a single point with a search for lower electronic states, magnetic ones included. The values in optB88-vdW, rev-vdW-DF2 and RPBE are such single points on r²SCAN+rVV10's structures, and not those methods' own minima or saddles. RPBE has no dispersion term, so can put a state that dispersion binds, as it does a large adsorbed molecule, far too high.", "search_for_poses": "Poses of the whole molecule were proposed by the learned potential PET-MAD-S 1.6.0 and another learned potential, from 240 starts and by brief heating. DFT relaxed 7 of the lowest. The bound state is the lowest that stayed whole, of those and of the reactions' own starts, and a lower one may exist.", "search_for_reactions": "The sorts of reaction were chosen by rule, from the molecule's groups and the face's sites. Each was searched with the potential PET-MAD (PET-MAD-S 1.6, learned from r²SCAN without spin), with D3(BJ) added, from many docked starts at a few sites of each kind and from the lowest poses, by climbing from half-made bonds and by driving them. DFT followed the likeliest paths of the likeliest sorts, going by their tops and by how firmly their products are held. A product is its own path's, and a lower one may lie at another site. A saddle has a negative curvature in DFT, and was followed down on both sides. No barrier was searched for between the gas, the bound state and a path's own start. A lower path, or another reaction altogether, may exist.", "warnings": "The optimiser's points go through the program's interface for dynamics, which can warn of a trajectory's energy whenever the search jumps to an unrelated structure. A real change of electronic state at a given structure shows against its single point, and is then listed as a doubt.", "states": "All of these are r²SCAN+rVV10's, unless a key names another method. An atom's number is its place in the cell, and a bonded neighbour is any atom within about 1.3 times the sum of the covalent radii, which at a saddle can be a mere contact. Energies count from the surface before the step, with any arriving gas far away. An imaginary wavenumber is from DFT's curvature along a direction that the optimiser's model gave, so its size is a lower limit. Where a molecule has no bound empty level, its LUMO is a state of its box. A d band's centre is taken from 10 eV below the Fermi level to 5 eV above. The dipole is the whole cell's, and is positive where its positive end is on top. Lists of vibrations hold the other atoms still, and so can give a smaller imaginary one. Positions are those of the molecule and the atoms that hold it, with the vacuum along +z."}, "known_errors": ["This method's transition states missed our check against measurements: r²SCAN+rVV10 put 18 of 19, mostly of small molecules on silicon and metals, lower against the gas than experiments do, and was off by 0.38 eV on average (76% of their mean size, or 3.7 decades in a rate at 250 °C), and rev-vdW-DF2 by 0.30 eV (59%). A second check judged r²SCAN+rVV10's mean errors by pass marks that we fixed beforehand. Its measurements are mostly of small molecules, and its desorptions mostly of weakly bound ones, near 200 K. The 55 free-energy barriers to desorption from metals were 22% off, mostly too high, which passes, but is no better than guessing one value for all (rev-vdW-DF2 was 30% off, mostly too low, and misses). Without Au and Ag r²SCAN+rVV10's error is 32%, which would miss. The 31 on bare oxides and graphite were 18% off, which passes (rev-vdW-DF2 was 29% off, and misses). The 20 prefactors of desorption were 1.5 decades off, mostly too high, which only just passes, but is no better than guessing one value for all. The 16 free-energy barriers to a first reaction on metals were 26% off, mostly too low, which misses (rev-vdW-DF2 was 26% off, mostly too low, and misses). The 14 free-energy barriers to a layer's decomposition on metals were 51% off, mostly too high, which misses, and is no better than guessing one value for all (rev-vdW-DF2 was 50% off, and misses). The worst was four times too high, in a perfect layer that left its fragments no free site, and 3 more layers gave no value. The 10 chances that a precursor reacts at a collision were 4.2 decades off, too high in 8, which misses, and is no better than guessing one value for all (rev-vdW-DF2 was 4.0 decades off, too high in 8, and misses). About half of those references are our estimates from the dose that saturates a face, whereas the calculation is for its best site. The 12 chances that H₂ or CH₄ reacts at a collision with a metal were 1.6 decades off, too high in 12, which passes (rev-vdW-DF2 was 1.0 decades off, too high in 10, and passes). The 43 full layers' densities were 27% off, which misses. On metals the outcome was right for 42 of 43 molecules that react on heating, and 18 of 27 that leave whole, which misses. Another 5 of its slowest cases hadn't ended. No rate was checked for a precursor of Mo, Ru or Hf, on a native oxide, or for any precursor on a layer.", "In r²SCAN+rVV10, 39 bound states moved by 0.02 eV on average (1% of the binding), and by 0.2 eV at most. The tops of 34 fastest reactions moved by 0.11 eV (11% of the barrier): four were lower by 0.1 to 0.5 eV, and three were higher, the worst by 0.8 and 1.2 eV. Once a slower reaction's top fell by 0.5 eV, which made it the fastest. Both searches share their potentials and their rules for sites, so they can miss the same path.", "Outside the rates, energies are electronic ones, extrapolated to no smearing, with no zero-point, thermal or entropy terms and no spin–orbit coupling. They hold for this slab and coverage, and the slab's size wasn't varied for this case.", "The face is one ideal slab, without steps, defects or impurities other than any that its description names, and it carries one such molecule in each cell.", "These are calculated steps on ideal slabs, and no forecast of whether or where a film grows, even where the methods agree. A rule that we built on such steps called 22 of 50 published cases of selective deposition rightly (44%), where always saying “no selectivity” gets 25."], "binding": {"value": {"quantity": "adsorption energy, which is negative where it binds. With its sign turned it's the barrier to desorption, if none lies in the way of adsorption", "eV": {"r²SCAN+rVV10": -0.55, "optB88-vdW": -0.52, "rev-vdW-DF2": -0.39, "RPBE": 0.41}, "agreement": "The slab's 3 methods with dispersion agree on the sign, and span 0.16 eV, or 29% of r²SCAN+rVV10's value. RPBE, without dispersion, has the opposite sign to r²SCAN+rVV10."}, "relaxed_poses_above_the_lowest_in_r²SCAN+rVV10_eV": "0.00 (it reacted), 0.02 (it reacted), 0.66, 0.66, 0.66, 0.66, 0.66. These are the relaxations' own energies, before any search for a lower magnetic state.", "held_by": "no bond or hydrogen bond, going by distances", "shortest_distances_Å": {"its Cl to the face's Cu": 3.0}, "states": {"the surface alone": {"bonded_neighbours_Å": {"Cu49": "9 Cu at 2.50 to 2.52", "Cu54": "9 Cu at 2.50 to 2.52"}, "bader_charges_e": {"Cu49": -0.03, "Cu54": -0.03}, "work_function_eV": 4.93, "d_band_centres_from_the_fermi_level_eV": {"Cu49": -2.64, "Cu54": -2.64}, "dipole_e_Å": 0.0}, "the free molecule": {"bonded_neighbours_Å": {"Cl74": "Si65 2.06", "Cl75": "Si65 2.06"}, "bader_charges_e": {"Cl74": -0.79, "Cl75": -0.79}, "homo_lumo_gap_eV": {"r²SCAN+rVV10": 7.33}}, "the bound molecule": {"bonded_neighbours_Å": {"Cu49": "9 Cu at 2.51 to 2.53", "Cu54": "9 Cu at 2.51 to 2.53", "Cl74": "Si65 2.07", "Cl75": "Si65 2.07"}, "bader_charges_e": {"Cu49": 0.02, "Cu54": 0.03, "Cl74": -0.79, "Cl75": -0.79, "sum over the atoms from the gas": -0.02}, "work_function_eV": 3.72, "dipole_e_Å": 0.6}}, "vibrations": {"method": "r²SCAN+rVV10, harmonic, with imaginary wavenumbers written as negative", "moving_atoms": "C2H6Cl2Si", "zero_point_energy_less_the_reactants_eV": -0.01, "wavenumbers_per_cm": [3121, 3111, 3106, 3073, 3024, 2989, 1448, 1443, 1426, 1423, 1275, 1271, 850, 819, 805, 751, 698, 688, 514, 454, 231, 219, 216, 173, 166, 159, 147, 49, 41, 33, 19, 16, 12]}, "positions_Å": "Cu49 -0.01 5.82 12.16; Cu54 1.25 8.00 12.16; Si65 -0.02 7.29 16.06; C66 -1.59 8.21 15.78; H67 -1.80 8.30 14.71; H68 -2.43 7.68 16.25; H69 -1.52 9.21 16.20; C70 0.45 7.04 17.83; H71 0.57 8.01 18.33; H72 1.38 6.49 17.91; H73 -0.33 6.48 18.35; Cl74 1.53 8.29 15.13; Cl75 -0.16 5.42 15.17"}, "reactions": [{"sort": "a reaction in which its Si–Cl bond parts", "equation": "SiMe₂Cl₂ → SiC₂H₆Cl* + Cl*", "reacting_bonds": {"where_the_path's_search_began": "as in a pose that reacted while it was relaxed", "bonds_to_break": ["Si65–Cl74"], "pairs_that_the_search_drew_together": ["Cl74–Cu54", "Si65–Cu64"]}, "outcome": "6 saddles were found on the path.", "values": [{"quantity": "barrier, from the bound molecule to the highest saddle", "eV": {"r²SCAN+rVV10": 0.88, "optB88-vdW": 0.95, "rev-vdW-DF2": 0.9, "RPBE": 1.32}, "agreement": "The slab's 3 methods with dispersion span 0.07 eV, or 8% of r²SCAN+rVV10's value."}, {"quantity": "energy of the highest saddle, from the reactants apart", "eV": {"r²SCAN+rVV10": 0.34, "optB88-vdW": 0.44, "rev-vdW-DF2": 0.51, "RPBE": 1.73}, "agreement": "The slab's 3 methods with dispersion agree on the sign, and span 0.17 eV, or 50% of r²SCAN+rVV10's value. RPBE, without dispersion, has the same sign as r²SCAN+rVV10."}, {"quantity": "reaction energy with all the products on the surface, from the reactants apart", "eV": {"r²SCAN+rVV10": -1.2, "optB88-vdW": -0.75, "rev-vdW-DF2": -0.73, "RPBE": 0.68}, "agreement": "The slab's 3 methods with dispersion agree on the sign, and span 0.47 eV, or 39% of r²SCAN+rVV10's value. RPBE, without dispersion, has the opposite sign to r²SCAN+rVV10."}], "notes": ["Where two minima follow each other on the path, the saddle between them wasn't located. They can differ in conformation or in bonding."], "states": [{"state": "the path's start", "is": "a minimum", "energy_eV": -0.55, "lengths_Å": {"Si65–Cl74": 2.07, "Cl74–Cu54": 3.76, "Si65–Cu64": 4.18}, "bonded_neighbours_Å": {"Cu54": "9 Cu at 2.50 to 2.52", "Cu64": "9 Cu at 2.48 to 2.53", "Si65": "C66 1.84, C70 1.85, Cl74 2.07, Cl75 2.07", "Cl74": "Si65 2.07"}, "bader_charges_e": {"Cu54": -0.03, "Cu64": -0.04, "Si65": 2.96, "Cl74": -0.79, "sum over the atoms from the gas": -0.03}, "work_function_eV": 3.72, "dipole_e_Å": 0.6}, {"state": "saddle 1", "is": "a saddle", "energy_eV": 0.34, "lengths_Å": {"Si65–Cl74": 2.21, "Cl74–Cu54": 3.2, "Si65–Cu64": 3.79}, "imaginary_wavenumber_per_cm": 167, "bonded_neighbours_Å": {"Cu54": "9 Cu at 2.48 to 2.55", "Cu64": "9 Cu at 2.49 to 2.53", "Si65": "C66 1.86, C70 1.86, Cl75 2.20, Cl74 2.21", "Cl74": "Si65 2.21, Cu50 2.48"}, "bader_charges_e": {"Cu54": 0.0, "Cu64": -0.02, "Si65": 2.64, "Cl74": -0.73, "sum over the atoms from the gas": -0.17}, "work_function_eV": 3.99, "dipole_e_Å": 0.46, "other_bonds_since_the_reactants": "Cu50–Cl74 and Cu52–Cl75 formed"}, {"state": "intermediate 1", "is": "a minimum", "energy_eV": -1.18, "lengths_Å": {"Si65–Cl74": 4.32, "Cl74–Cu54": 4.31, "Si65–Cu64": 3.05}, "bonded_neighbours_Å": {"Cu54": "9 Cu at 2.49 to 2.54", "Cu64": "9 Cu at 2.49 to 2.54", "Si65": "C66 1.87, C70 1.87, Cl75 2.18, Cu49 2.29", "Cl74": "Cu62 2.38, Cu50 2.38, Cu51 2.39"}, "bader_charges_e": {"Cu54": -0.01, "Cu64": 0.01, "Si65": 2.17, "Cl74": -0.57, "sum over the atoms from the gas": -0.52}, "work_function_eV": 4.55, "dipole_e_Å": 0.2, "other_bonds_since_the_reactants": "Cu49–Si65, Cu50–Cl74, Cu51–Cl74, Cu52–Cl75 and Cu62–Cl74 formed"}, {"state": "intermediate 2", "is": "a minimum", "energy_eV": -1.18, "lengths_Å": {"Si65–Cl74": 4.51, "Cl74–Cu54": 4.31, "Si65–Cu64": 2.67}, "other_bonds_since_the_reactants": "Cu49–Si65, Cu50–Cl74, Cu51–Cl74, Cu52–Cl75 and Cu62–Cl74 formed"}, {"state": "saddle 2", "is": "a saddle", "energy_eV": -1.09, "lengths_Å": {"Si65–Cl74": 4.6, "Cl74–Cu54": 3.88, "Si65–Cu64": 2.66}, "imaginary_wavenumber_per_cm": 68, "bonded_neighbours_Å": {"Cu54": "9 Cu at 2.48 to 2.57", "Cu64": "9 Cu at 2.46 to 2.53, Si65 2.66", "Si65": "C66 1.88, C70 1.88, Cl75 2.17, Cu49 2.36, Cu64 2.66", "Cl74": "Cu50 2.31, Cu51 2.31"}, "bader_charges_e": {"Cu54": -0.02, "Cu64": 0.0, "Si65": 2.09, "Cl74": -0.57, "sum over the atoms from the gas": -0.58}, "work_function_eV": 4.58, "dipole_e_Å": 0.18, "other_bonds_since_the_reactants": "Cu49–Si65, Cu50–Cl74, Cu51–Cl74 and Cu52–Cl75 formed"}, {"state": "intermediate 3", "is": "a minimum", "energy_eV": -1.2, "lengths_Å": {"Si65–Cl74": 5.09, "Cl74–Cu54": 3.5, "Si65–Cu64": 2.43}, "bonded_neighbours_Å": {"Cu54": "9 Cu at 2.47 to 2.55", "Cu64": "Si65 2.43, 9 Cu at 2.46 to 2.54", "Si65": "C70 1.88, C66 1.88, Cl75 2.17, Cu64 2.43, Cu49 2.52", "Cl74": "Cu55 2.35, Cu51 2.37, Cu50 2.38"}, "bader_charges_e": {"Cu54": -0.01, "Cu64": -0.06, "Si65": 2.05, "Cl74": -0.56, "sum over the atoms from the gas": -0.6}, "work_function_eV": 4.52, "dipole_e_Å": 0.21, "other_bonds_since_the_reactants": "Cu49–Si65, Cu50–Cl74, Cu51–Cl74, Cu52–Cl75 and Cu55–Cl74 formed"}, {"state": "saddle 3", "is": "a saddle", "energy_eV": -1.1, "lengths_Å": {"Si65–Cl74": 4.84, "Cl74–Cu54": 2.84, "Si65–Cu64": 2.45}, "imaginary_wavenumber_per_cm": 56, "bonded_neighbours_Å": {"Cu54": "9 Cu at 2.49 to 2.57", "Cu64": "9 Cu at 2.44 to 2.55, Si65 2.45", "Si65": "C70 1.87, C66 1.88, Cl75 2.19, Cu64 2.45, Cu49 2.58", "Cl74": "Cu55 2.29, Cu50 2.33"}, "bader_charges_e": {"Cu54": 0.06, "Cu64": -0.05, "Si65": 2.03, "Cl74": -0.56, "sum over the atoms from the gas": -0.61}, "work_function_eV": 4.56, "dipole_e_Å": 0.19, "other_bonds_since_the_reactants": "Cu49–Si65, Cu50–Cl74, Cu52–Cl75 and Cu55–Cl74 formed"}, {"state": "intermediate 4", "is": "a minimum", "energy_eV": -1.18, "lengths_Å": {"Si65–Cl74": 5.47, "Cl74–Cu54": 2.38, "Si65–Cu64": 2.46}, "other_bonds_since_the_reactants": "Cu50–Cl74, Cu52–Cl75, Cu55–Cl74 and Cu63–Si65 formed"}, {"state": "saddle 4", "is": "a saddle", "energy_eV": -1.13, "lengths_Å": {"Si65–Cl74": 5.14, "Cl74–Cu54": 2.39, "Si65–Cu64": 2.42}, "imaginary_wavenumber_per_cm": 25, "bonded_neighbours_Å": {"Cu54": "Cl74 2.39, 9 Cu at 2.49 to 2.59", "Cu64": "Si65 2.42, 9 Cu at 2.46 to 2.56", "Si65": "C70 1.87, C66 1.88, Cl75 2.20, Cu64 2.42, Cu52 2.50", "Cl74": "Cu55 2.36, Cu50 2.38, Cu54 2.39"}, "bader_charges_e": {"Cu54": 0.13, "Cu64": -0.08, "Si65": 2.06, "Cl74": -0.56, "sum over the atoms from the gas": -0.6}, "work_function_eV": 4.54, "dipole_e_Å": 0.2, "other_bonds_since_the_reactants": "Cu50–Cl74, Cu52–Si65 and Cu55–Cl74 formed"}, {"state": "intermediate 5", "is": "a minimum", "energy_eV": -1.15, "lengths_Å": {"Si65–Cl74": 5.72, "Cl74–Cu54": 2.36, "Si65–Cu64": 2.6}, "other_bonds_since_the_reactants": "Cu50–Cl74, Cu51–Cl75, Cu52–Si65, Cu55–Cl74 and Cu63–Si65 formed"}, {"state": "saddle 5", "is": "a saddle", "energy_eV": -1.14, "lengths_Å": {"Si65–Cl74": 5.59, "Cl74–Cu54": 2.38, "Si65–Cu64": 2.5}, "imaginary_wavenumber_per_cm": 26, "bonded_neighbours_Å": {"Cu54": "Cl74 2.38, 9 Cu at 2.49 to 2.59", "Cu64": "9 Cu at 2.46 to 2.57, Si65 2.50", "Si65": "C66 1.88, C70 1.88, Cl75 2.19, Cu52 2.48, Cu64 2.50, Cu63 2.70", "Cl74": "Cu50 2.37, Cu55 2.38, Cu54 2.38"}, "bader_charges_e": {"Cu54": 0.13, "Cu64": -0.04, "Si65": 2.03, "Cl74": -0.56, "sum over the atoms from the gas": -0.63}, "work_function_eV": 4.55, "dipole_e_Å": 0.2, "other_bonds_since_the_reactants": "Cu50–Cl74, Cu52–Si65, Cu55–Cl74 and Cu63–Si65 formed"}, {"state": "intermediate 6", "is": "a minimum", "energy_eV": -1.18, "lengths_Å": {"Si65–Cl74": 5.37, "Cl74–Cu54": 2.37, "Si65–Cu64": 2.46}, "other_bonds_since_the_reactants": "Cu50–Cl74, Cu52–Si65, Cu55–Cl74 and Cu63–Cl75 formed"}, {"state": "saddle 6", "is": "a saddle", "energy_eV": -1.12, "lengths_Å": {"Si65–Cl74": 4.7, "Cl74–Cu54": 2.31, "Si65–Cu64": 2.44}, "imaginary_wavenumber_per_cm": 62, "bonded_neighbours_Å": {"Cu54": "Cl74 2.31, 9 Cu at 2.48 to 2.61", "Cu64": "Si65 2.44, 9 Cu at 2.46 to 2.55", "Si65": "C70 1.88, C66 1.88, Cl75 2.17, Cu64 2.44, Cu52 2.49", "Cl74": "Cu50 2.31, Cu54 2.31"}, "bader_charges_e": {"Cu54": 0.14, "Cu64": -0.05, "Si65": 2.05, "Cl74": -0.57, "sum over the atoms from the gas": -0.61}, "work_function_eV": 4.59, "dipole_e_Å": 0.18, "other_bonds_since_the_reactants": "Cu50–Cl74, Cu52–Si65 and Cu63–Cl75 formed"}, {"state": "the path's end", "is": "a minimum", "energy_eV": -1.2, "lengths_Å": {"Si65–Cl74": 4.04, "Cl74–Cu54": 2.37, "Si65–Cu64": 2.46}, "bonded_neighbours_Å": {"Cu54": "Cl74 2.37, 9 Cu at 2.48 to 2.60", "Cu64": "Si65 2.46, 9 Cu at 2.47 to 2.54", "Si65": "C70 1.88, C66 1.88, Cl75 2.18, Cu64 2.46, Cu52 2.48", "Cl74": "Cu50 2.37, Cu54 2.37, Cu49 2.39"}, "bader_charges_e": {"Cu54": 0.13, "Cu64": -0.04, "Si65": 2.05, "Cl74": -0.57, "sum over the atoms from the gas": -0.62}, "work_function_eV": 4.54, "dipole_e_Å": 0.2, "other_bonds_since_the_reactants": "Cu49–Cl74, Cu50–Cl74, Cu52–Si65 and Cu63–Cl75 formed"}], "vibrations_at_its_top": {"method": "r²SCAN+rVV10, harmonic, with imaginary wavenumbers written as negative", "moving_atoms": "C2H6Cl2CuSi", "zero_point_energy_less_the_reactants_eV": -0.02, "wavenumbers_per_cm": [3114, 3113, 3112, 3088, 3021, 2998, 1447, 1441, 1426, 1425, 1273, 1263, 834, 827, 785, 780, 709, 650, 375, 309, 283, 221, 214, 198, 190, 174, 166, 141, 119, 92, 78, 51, 26, 23, 17, -167]}, "positions_Å": {"saddle 1": "Cu50 -1.28 8.00 12.18; Cu52 1.25 3.63 12.19; Cu54 1.28 8.00 12.13; Cu64 -1.29 3.64 12.12; Si65 -0.13 5.67 15.10; C66 -1.72 4.74 15.40; H67 -1.79 4.54 16.47; H68 -2.58 5.33 15.09; H69 -1.74 3.79 14.86; C70 0.75 6.19 16.66; H71 1.66 6.73 16.43; H72 1.01 5.31 17.25; H73 0.10 6.84 17.25; Cl74 -0.74 7.73 14.59; Cl75 1.34 4.10 14.61", "the path's end": "Cu49 -0.01 5.79 12.19; Cu50 -1.31 8.03 12.18; Cu52 1.23 3.64 12.16; Cu54 1.29 8.03 12.19; Cu63 5.03 10.17 12.24; Cu64 -1.24 3.64 12.17; Si65 -0.02 3.28 14.27; C66 -1.53 3.87 15.23; H67 -1.37 3.64 16.29; H68 -1.65 4.95 15.12; H69 -2.45 3.38 14.90; C70 1.48 3.90 15.23; H71 2.42 3.46 14.87; H72 1.35 3.64 16.28; H73 1.55 4.99 15.14; Cl74 -0.02 7.32 14.03; Cl75 0.01 1.16 14.76"}}, {"sort": "scission of its Si–Cl bond", "equation": "SiMe₂Cl₂ → SiMe₂Cl* + Cl*", "reacting_bonds": {"where_the_path's_search_began": "over one Cu atom", "bonds_to_break": ["Si65–Cl74"], "pairs_that_the_search_drew_together": ["Si65–Cu49", "Cl74–Cu49"]}, "outcome": "One saddle was found on the path.", "values": [{"quantity": "barrier, from the bound molecule to the highest saddle", "eV": {"r²SCAN+rVV10": 0.89, "optB88-vdW": 0.95, "rev-vdW-DF2": 0.9, "RPBE": 1.32}, "agreement": "The slab's 3 methods with dispersion span 0.06 eV, or 7% of r²SCAN+rVV10's value."}, {"quantity": "energy of the highest saddle, from the reactants apart", "eV": {"r²SCAN+rVV10": 0.34, "optB88-vdW": 0.44, "rev-vdW-DF2": 0.51, "RPBE": 1.74}, "agreement": "The slab's 3 methods with dispersion agree on the sign, and span 0.17 eV, or 50% of r²SCAN+rVV10's value. RPBE, without dispersion, has the same sign as r²SCAN+rVV10."}, {"quantity": "reaction energy with all the products on the surface, from the reactants apart", "eV": {"r²SCAN+rVV10": -1.17, "optB88-vdW": -0.72, "rev-vdW-DF2": -0.7, "RPBE": 0.73}, "agreement": "The slab's 3 methods with dispersion agree on the sign, and span 0.47 eV, or 40% of r²SCAN+rVV10's value. RPBE, without dispersion, has the opposite sign to r²SCAN+rVV10."}], "notes": ["Where two minima follow each other on the path, the saddle between them wasn't located. They can differ in conformation or in bonding.", "In the potential, 2 of the 21 paths that were found reached the product with no saddle."], "states": [{"state": "the saddle", "is": "a saddle", "energy_eV": 0.34, "lengths_Å": {"Si65–Cl74": 2.2, "Si65–Cu49": 2.92, "Cl74–Cu49": 3.22}, "imaginary_wavenumber_per_cm": 166, "bonded_neighbours_Å": {"Cu49": "9 Cu at 2.52 to 2.54", "Si65": "C66 1.86, C70 1.86, Cl74 2.20, Cl75 2.21", "Cl74": "Si65 2.20, Cu50 2.47"}, "bader_charges_e": {"Cu49": -0.08, "Si65": 2.63, "Cl74": -0.73, "sum over the atoms from the gas": -0.18}, "work_function_eV": 4.01, "dipole_e_Å": 0.45, "other_bonds_since_the_reactants": "Cu50–Cl74 and Cu52–Cl75 formed"}, {"state": "the path's end", "is": "a minimum", "energy_eV": -1.17, "lengths_Å": {"Si65–Cl74": 3.86, "Si65–Cu49": 2.46, "Cl74–Cu49": 3.59}, "bonded_neighbours_Å": {"Cu49": "Si65 2.46, 9 Cu at 2.47 to 2.57", "Si65": "C66 1.88, C70 1.88, Cl75 2.18, Cu49 2.46, Cu64 2.60", "Cl74": "Cu62 2.34, Cu50 2.40, Cu61 2.41"}, "bader_charges_e": {"Cu49": -0.04, "Si65": 2.04, "Cl74": -0.57, "sum over the atoms from the gas": -0.62}, "work_function_eV": 4.54, "dipole_e_Å": 0.2, "other_bonds_since_the_reactants": "Cu50–Cl74, Cu52–Cl75, Cu61–Cl74, Cu62–Cl74 and Cu64–Si65 formed"}]}, {"sort": "scission of one of its C–H bonds", "equation": "SiMe₂Cl₂ → C₂H₅Cl₂Si* + H*, by C–H scission", "reacting_bonds": {"where_the_path's_search_began": "at a C bonded to three H and one Si, with the molecule's H brought to a Cu atom bonded to nine Cu, and its C to a Cu atom bonded to nine Cu", "bonds_to_break": ["C66–H69"], "pairs_that_the_search_drew_together": ["H69–Cu54", "C66–Cu53"]}, "outcome": "One saddle was found on the path. The product has a lower form, which a learned potential found and DFT relaxed, and the way to it wasn't calculated. The reaction energy is that form's.", "values": [{"quantity": "barrier, from the bound molecule to the highest saddle", "eV": {"r²SCAN+rVV10": 1.33, "optB88-vdW": 1.57, "rev-vdW-DF2": 1.46, "RPBE": 1.91}, "agreement": "The slab's 3 methods with dispersion span 0.24 eV, or 18% of r²SCAN+rVV10's value."}, {"quantity": "energy of the highest saddle, from the reactants apart", "eV": {"r²SCAN+rVV10": 0.79, "optB88-vdW": 1.05, "rev-vdW-DF2": 1.07, "RPBE": 2.33}, "agreement": "The slab's 3 methods with dispersion agree on the sign, and span 0.28 eV, or 35% of r²SCAN+rVV10's value. RPBE, without dispersion, has the same sign as r²SCAN+rVV10."}, {"quantity": "reaction energy with all the products on the surface, from the reactants apart", "eV": {"r²SCAN+rVV10": -0.23, "optB88-vdW": 0.21, "rev-vdW-DF2": 0.22, "RPBE": 1.54}, "agreement": "The slab's 3 methods with dispersion disagree on the sign, and span 0.45 eV, or 196% of r²SCAN+rVV10's value. RPBE, without dispersion, has the opposite sign to r²SCAN+rVV10."}], "states": [{"state": "the saddle", "is": "a saddle", "energy_eV": 0.79, "lengths_Å": {"C66–H69": 1.64, "H69–Cu54": 1.87, "C66–Cu53": 2.2}, "imaginary_wavenumber_per_cm": 1057, "bonded_neighbours_Å": {"Cu53": "H69 1.62, C66 2.20, 9 Cu at 2.54 to 2.62", "Cu54": "9 Cu at 2.48 to 2.58", "C66": "H67 1.09, H68 1.10, Si65 1.83, Cu53 2.20", "H69": "Cu53 1.62"}, "bader_charges_e": {"Cu53": 0.16, "Cu54": 0.03, "C66": -1.02, "H69": -0.08, "sum over the atoms from the gas": -0.32}, "work_function_eV": 3.79, "dipole_e_Å": 0.56}, {"state": "the settled product", "bonded_neighbours_Å": {"Cu53": "H69 1.74, 9 Cu at 2.49 to 2.56", "Cu54": "H69 1.72, 9 Cu at 2.49 to 2.54", "C66": "H68 1.10, H67 1.11, Si65 1.83, Cu56 2.07", "H69": "Cu54 1.72, Cu58 1.73, Cu53 1.74"}, "bader_charges_e": {"Cu53": 0.17, "Cu54": 0.08, "C66": -1.13, "H69": -0.31}, "work_function_eV": 3.99, "dipole_e_Å": 0.47}]}], "rates": {"about": "Rates are by transition-state theory, from each named method's energies on r²SCAN+rVV10's structures, with a value for each temperature. The spread is the range of the methods' logarithms. rev-vdW-DF2 and optB88-vdW are close kin, so their agreement shows little. Gases are ideal, with their translation, rigid rotation, symmetry number and spin. Calculated vibrations are r²SCAN+rVV10's harmonic ones, of the whole molecule and of the surface's light atoms that it engages. A small imaginary one counts as real, and any under 50 cm⁻¹ is raised to that. Estimated vibrations come from a rule of ours, which turns a gas's rigid motions into soft vibrations and is fitted to calculated ones, so their prefactors are only typical ones. On 919 calculated states, most of them outside that fit, it misses the free energy's thermal part by 12% on average (about 13-fold in a rate at 280 °C), and by far more with bulky ligands, so it's shifted to match a like calculated state where there is one. Every site is taken to cover 0.2 nm², to match the calculated one, to ignore its neighbours and to trap each molecule that strikes it while it's empty. Desorption follows from that by detailed balance. “At once” marks a constant over kT/h, about 10¹³ s⁻¹, where this theory fails and no spread is given. A reaction's rate is how fast an unreacted site is converted for good, if that were its only reaction. A product can fall back until its by-product leaves, or until a further step uses it up, which is assumed to take a second. Only the time that a site spends unreacted is counted, so a rate can exceed that step's. An H atom that splits off an arriving molecule on a metal is assumed not to return. The rate includes the wait for a molecule, so it can't exceed the collisions, and methods that all reach that limit may still differ on the barrier. Tunnelling, other conformers and a weakly bound molecule's free gliding are left out, so the spread isn't the whole error. These are single steps on an ideal face, and not rates of growth.", "celsius": [150, 250, 350, 450], "gas_pressure_Pa": 10, "log10_collisions_with_a_site_per_second": [4.4, 4.3, 4.3, 4.2], "the_whole_molecule": {"vibrations": "calculated", "entropy_of_adsorption_J_per_mol_K_at_250_C_and_1_bar": -149, "desorption": {"log10_prefactor_per_second_at_250_C": 15.9, "arrhenius_activation_energy_eV_at_250_C": {"r²SCAN+rVV10": 0.44, "optB88-vdW": 0.42}, "log10_rate_constant_per_second": {"r²SCAN+rVV10": [10.6, 11.6, 12.3, 12.7], "rev-vdW-DF2": [12.4, "at once", "at once", "at once"], "optB88-vdW": [10.9, 11.9, 12.5, 12.9], "spread": [1.8, null, null, null]}}, "log10_share_of_sites_taken_if_it_did_not_react": {"r²SCAN+rVV10": [-6.2, -7.3, -8.0, -8.5], "rev-vdW-DF2": [-8.0, -8.8, -9.2, -9.6], "optB88-vdW": [-6.5, -7.6, -8.2, -8.7], "spread": [1.8, 1.5, 1.2, 1.1]}}, "reactions": [{"equation": "SiMe₂Cl₂ → SiC₂H₆Cl* + Cl*", "note": "By r²SCAN+rVV10 at 450 °C its product mostly falls back, so its rate rests on the assumed further step, and would be higher if that is quicker, as when its parts move apart on the metal or one of them desorbs.", "vibrations": "calculated", "over_its_transition_state_from_the_bound_molecule": {"log10_prefactor_per_second_at_250_C": 12.4, "arrhenius_activation_energy_eV_at_250_C": {"r²SCAN+rVV10": 0.88, "rev-vdW-DF2": 0.9, "optB88-vdW": 0.95}, "log10_rate_constant_per_second": {"r²SCAN+rVV10": [1.9, 3.9, 5.3, 6.3], "rev-vdW-DF2": [1.7, 3.8, 5.1, 6.1], "optB88-vdW": [1.1, 3.3, 4.7, 5.8], "spread": [0.8, 0.6, 0.6, 0.5]}}, "log10_reverse_rate_constant_per_second": {"r²SCAN+rVV10": [-5.7, -2.1, 0.3, 2.0], "rev-vdW-DF2": [-2.0, 0.8, 2.7, 4.1], "optB88-vdW": [-1.4, 1.3, 3.2, 4.5], "spread": [4.3, 3.4, 2.9, 2.5]}, "log10_rate_of_first_reaching_its_product_per_site_per_second": {"r²SCAN+rVV10": [-4.3, -3.4, -2.7, -2.2], "rev-vdW-DF2": [-6.3, -5.0, -4.1, -3.4], "optB88-vdW": [-5.4, -4.3, -3.5, -2.9], "spread": [2.0, 1.6, 1.4, 1.2]}, "log10_rate_per_site_per_second_if_it_were_the_only_reaction": {"r²SCAN+rVV10": [-4.3, -3.4, -3.2, -4.2], "rev-vdW-DF2": [-6.3, -5.9, -6.8, -7.5], "optB88-vdW": [-5.4, -5.6, -6.7, -7.4], "spread": [2.0, 2.5, 3.6, 3.3]}}, {"equation": "SiMe₂Cl₂ → SiMe₂Cl* + Cl*", "note": "By r²SCAN+rVV10 at 350 °C its product mostly falls back, so its rate rests on the assumed further step, and would be higher if that is quicker, as when its parts move apart on the metal or one of them desorbs.", "vibrations": "calculated", "over_its_transition_state_from_the_bound_molecule": {"log10_prefactor_per_second_at_250_C": 12.2, "log10_rate_constant_per_second": {"r²SCAN+rVV10": [1.8, 3.8, 5.1, 6.1], "rev-vdW-DF2": [1.5, 3.6, 5.0, 6.0], "optB88-vdW": [1.0, 3.1, 4.6, 5.6], "spread": [0.8, 0.7, 0.5, 0.5]}}, "log10_rate_per_site_per_second_if_it_were_the_only_reaction": {"r²SCAN+rVV10": [-4.4, -3.5, -3.4, -4.4], "rev-vdW-DF2": [-6.5, -6.1, -7.0, -7.7], "optB88-vdW": [-5.6, -5.8, -6.8, -7.5], "spread": [2.1, 2.6, 3.6, 3.3]}}, {"equation": "SiMe₂Cl₂ → C₂H₅Cl₂Si* + H*, by C–H scission", "note": "By r²SCAN+rVV10 at 150 °C its H could return within a second, so its rate holds only if that H is carried off.", "vibrations": "calculated and estimated", "over_its_transition_state_from_the_bound_molecule": {"log10_prefactor_per_second_at_250_C": 12.4, "log10_rate_constant_per_second": {"r²SCAN+rVV10": [-2.8, 0.1, 2.1, 3.5], "rev-vdW-DF2": [-4.3, -1.1, 1.0, 2.6], "optB88-vdW": [-5.6, -2.2, 0.2, 1.9], "spread": [2.8, 2.3, 1.9, 1.6]}}, "log10_rate_per_site_per_second_if_it_were_the_only_reaction": {"r²SCAN+rVV10": [-9.0, -7.2, -5.9, -5.0], "rev-vdW-DF2": [-12.4, -9.9, -8.2, -6.9], "optB88-vdW": [-12.1, -9.7, -8.1, -6.8], "spread": [3.4, 2.7, 2.3, 1.9]}}]}, "run_times": ["placing of the adsorbate's starts, by geometry alone: 3 s on 4 vCPUs (AMD EPYC).", "relaxations with a learned potential, and not DFT, 2 runs (75 atoms): 2 to 18 s each on one shared H100.", "anneals by molecular dynamics, and relaxations with a learned potential, and not DFT, 4 runs (75 atoms): 36 to 67 s each on one shared H100.", "search for poses with the learned potential PET-MAD-S 1.6.0 and D3 (75 atoms): 925 s on 16 vCPUs (AMD EPYC).", "r²SCAN+rVV10 relaxation, with the learned potential PET-MAD choosing the steps, 10 runs (64 to 75 atoms): 83 to 658 s each on 16 vCPUs (AMD EPYC, Intel Xeon).", "r²SCAN+rVV10 single point, with a search for lower electronic states, 26 runs (64 to 75 atoms): 494 to 2,160 s each on 16 vCPUs (AMD EPYC, Intel Xeon).", "r²SCAN+rVV10 relaxation of a molecule in the DFT code, with the learned potential PET-MAD choosing the steps (11 atoms): 39 s on 8 vCPUs (Intel Xeon).", "r²SCAN+rVV10 single point of a molecule in the DFT code, with a search for lower electronic states (11 atoms): 45 s on 8 vCPUs (Intel Xeon).", "search for the step's paths with the learned potential PET-MAD and D3(BJ), 2 runs (75 atoms): 1,626 to 2,721 s each on 16 vCPUs (AMD EPYC).", "r²SCAN+rVV10 search for saddles and their ends in the DFT code, with the learned potential PET-MAD choosing the steps, 3 runs (75 atoms): 3,626 to 16,469 s each on 32 vCPUs (Intel Xeon).", "rev-vdW-DF2 single point of a molecule in the DFT code, with a search for lower electronic states (11 atoms): 29 s on 8 vCPUs (Intel Xeon).", "optB88-vdW single point of a molecule in the DFT code, with a search for lower electronic states (11 atoms): 28 s on 8 vCPUs (Intel Xeon).", "RPBE single point of a molecule in the DFT code, with a search for lower electronic states (11 atoms): 15 s on 8 vCPUs (Intel Xeon).", "rev-vdW-DF2 single point, with a search for lower electronic states, 3 runs (64 to 75 atoms): 218 to 585 s each on 16 vCPUs (AMD EPYC, Intel Xeon).", "optB88-vdW single point, with a search for lower electronic states, 3 runs (64 to 75 atoms): 267 to 1,065 s each on 16 vCPUs (AMD EPYC, Intel Xeon).", "RPBE single point, with a search for lower electronic states, 3 runs (64 to 75 atoms): 198 to 483 s each on 16 vCPUs (AMD EPYC, Intel Xeon).", "rev-vdW-DF2 single points on 3 structures in the DFT code, with a search for lower electronic states, 2 runs (75 atoms): 1,445 to 1,983 s each on 16 vCPUs (Intel Xeon).", "optB88-vdW single points on 3 structures in the DFT code, with a search for lower electronic states, 2 runs (75 atoms): 1,063 to 1,578 s each on 16 vCPUs (AMD EPYC, Intel Xeon).", "RPBE single points on 3 structures in the DFT code, with a search for lower electronic states, 2 runs (75 atoms): 1,092 to 1,307 s each on 16 vCPUs (AMD EPYC, Intel Xeon).", "rev-vdW-DF2 single points on 10 structures in the DFT code, with a search for lower electronic states (75 atoms): 11,602 s on 16 vCPUs (Intel Xeon).", "optB88-vdW single points on 10 structures in the DFT code, with a search for lower electronic states (75 atoms): 12,344 s on 16 vCPUs (Intel Xeon).", "RPBE single points on 10 structures in the DFT code, with a search for lower electronic states (75 atoms): 10,787 s on 16 vCPUs (Intel Xeon).", "r²SCAN+rVV10 force constants by finite differences in the DFT code, 6 runs (64 to 75 atoms): 198 to 8,384 s each on 16 vCPUs (AMD EPYC, Intel Xeon).", "r²SCAN+rVV10 force constants by finite differences in the DFT code (11 atoms): 296 s on 8 vCPUs (AMD EPYC)."]}